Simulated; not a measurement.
{"formula": "CsRbMnF6", "space_group": "F-43m", "property": "magnetic ground state among collinear orders", "method": {"name": "r²SCAN+U (U = 1.7 eV on Mn)", "program": "dft", "known_error": "On oxides and halides with a U in our tests, it told rightly whether a magnet has a net moment or is an antiferromagnet in 158 of 184, missed measured ordered moments by 0.3 μB on average, and gave an order to 10 of 11 that really have none. Its competing phases and elements may have used any of our builds. Put on one zero, their energies agreed within 0.13 meV per atom in nine of ten, but about one magnetic run in fifty ended in another state."}, "notes": ["The moments are spins alone, and a site's is that within a sphere whose radius is about 0.4 of its atom's shortest bond.", "In our tests on five chlorides and bromides, the gap in r²SCAN with a U was up to 1.5 eV too narrow. We have tested no fluoride, whose gap may be several eV too narrow."], "caution": "Some of these results are doubtful; see the notes after them.", "structure": {"cell": {"a": 8.745}, "sites": [["Cs", "4a", 0, 0, 0], ["Rb", "4b", 0.5, 0.5, 0.5], ["Mn", "4c", 0.25, 0.25, 0.25], ["F", "24g", 0.0425, 0.25, 0.25]], "relaxed_in": "r²SCAN+U (U = 1.7 eV on Mn)", "starting_structure": "a calculated one from the Materials Project"}, "values": {"magnetic_order": "ferromagnetic", "kind_of_order_is_decided_in_this_method": false, "net_moment_μB_per_formula_unit": 3.0, "magnetisation_T": 0.21, "site_moments_μB": {"Mn": 2.5}, "list_of_orders": [{"order": "spins opposed in 2/3 of the Mn–Mn pairs at 6.18 Å", "energy_meV_per_magnetic_atom": -0.1}, {"order": "spins opposed in half of the Mn–Mn pairs at 6.18 Å", "energy_meV_per_magnetic_atom": -0.1}, {"order": "parallel spins", "energy_meV_per_magnetic_atom": 0}, {"order": "no moments", "energy_meV_per_magnetic_atom": 3945}]}, "ground_state": {"method": "r²SCAN+U", "program": "dft", "energy_above_hull_meV_per_atom": 7}, "notes_on_the_results": {"notes": ["By their coarse meshes of k-points, the list's energies can be several meV off.", "The lowest orders that were compared lie within 1 meV per magnetic atom of each other, so in this method the crystal would order only below about 10 K, if at all, unless other pairs of spins couple more strongly.", "The magnetic order is undecided, since the lowest states are too close to rank with confidence. One of them has opposed spins and no net moment, and the values are for another.", "No state is clearly lower than this one, of those found from four collinear starts. The list's distances and energies, per Mn, are from rougher runs with fewer k-points, on the structure relaxed from parallel spins. With the full k-points, and relaxed only where that promised a gain, the best other state lies 0.1 meV per Mn lower. That is so slight that parallel spins are shown by convention. The gap depends on the order: in r²SCAN+U and on the same k-points, another state, with opposed spins and no net moment, has a gap that is 0.11 eV wider. In the list, the state at +3945 is a metal."]}}